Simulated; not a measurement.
{"formula": "Cr2B3", "space_group": "Cmcm", "property": "a calculation that gave no result", "of": {"calculation": "the phonons' Boltzmann equation", "settings": {"functional": "r2SCAN", "temperature": 300, "grain": 100}}, "method": {"name": "the phonons' Boltzmann equation, for the crystal as relaxed in r²SCAN", "program": "dft"}, "notes": ["The remaining notes are on the crystal's structure and ground state.", "r²SCAN puts the magnetic metals Cr, Fe and Co too low in energy beside many of their compounds, so one that has been made can seem unstable, most of all where that element is among its competing phases.", "r²SCAN can give a metal moments that are too large, or that the real one lacks, and can choose the wrong order."], "caution": "The crystal's structure or ground state is in some doubt; see the notes after the results.", "structure": {"cell": {"a": 3.011, "b": 18.015, "c": 2.935}, "sites": [["Cr", "4c", 0, 0.0731, 0.25], ["Cr", "4c", 0, 0.7964, 0.25], ["B", "4c", 0, 0.3813, 0.25], ["B", "4c", 0, 0.4762, 0.25], ["B", "4c", 0, 0.6722, 0.25]], "relaxed_in": "r²SCAN", "starting_structure": "a measured one from the Crystallography Open Database"}, "ground_state": {"method": "r²SCAN", "program": "dft", "energy_above_hull_meV_per_atom": 12, "magnetic_order": "antiferromagnetic"}, "notes_on_the_results": {"notes": ["The conductivity isn't settled, since in 2 of the first 2 pairs of displaced supercells the electrons settled with other magnetic moments than the crystal's at rest. The supercells have other k-points and another smearing than the ground state, which can change a metal's moments too.", "The remaining notes are on the crystal's structure and ground state.", "In its magnetic order, a distortion strains the crystal by up to 0.2% and shifts atoms by up to 0.01 Å, which is averaged out in the structure that is given."]}, "run_times": {"this_calculation": ["Drawing of randomly displaced supercells: 3 s on 4 vCPUs (AMD EPYC).", "r²SCAN single point, with its SCF unconverged, 3 runs (spin-polarised): from 13 min (60 atoms, 36 k-points) to 29 min (100 atoms, 3×3×3 k-mesh) on 16 vCPUs (AMD EPYC), summing to 71 min.", "r²SCAN single point, 3 runs (spin-polarised): from 21 min (60 atoms, 36 k-points) to 1.9 h (100 atoms, 3×3×3 k-mesh) on 32 vCPUs, summing to 3.6 h.", "r²SCAN single point (60 atoms, 36 k-points, spin-polarised): 7.3 min on 16 vCPUs (AMD EPYC).", "Together these used 136 vCPU-hours."]}}